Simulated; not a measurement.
{"formula": "Ca2CuWO6", "space_group": "P2_1/c", "property": "band gap", "method": {"name": "HSE06, without phonons or spin–orbit coupling, but for the values that name the coupling", "program": "dft", "known_error": "In our tests on nine magnetic oxides of copper, HSE06's gap was always wider than the measured one, by 1.4 eV on average."}, "notes": ["Whether the gap is direct is judged in the zone of the magnetic cell, which is twice as large as the crystal's primitive cell and folds its bands.", "Excitations within a partly filled d shell can absorb light far below this gap.", "That is with the moments along c, and is only an estimate, since a magnet's band edges may be other states in the two methods.", "The remaining notes are on the crystal's structure and ground state.", "r²SCAN can choose the wrong magnetic order, or give one to a crystal that really has none."], "caution": "The crystal's structure or ground state is in some doubt; see the notes after the results.", "structure": {"cell": {"a": 5.468, "b": 5.699, "c": 9.223, "beta": 126.31}, "sites": [["Ca", "4e", 0.2391, 0.0598, 0.7486], ["Cu", "2a", 0, 0, 0], ["W", "2d", 0.5, 0, 0.5], ["O", "4e", 0.167, 0.1812, 0.4548], ["O", "4e", 0.2721, 0.7181, 0.4499], ["O", "4e", 0.3401, 0.0308, 0.2493]], "relaxed_in": "r²SCAN", "starting_structure": "a calculated one from the Alexandria database"}, "values": {"band_gap_eV": 2.87, "gap_type": "indirect", "least_direct_gap_eV": 3.37, "band_gap_with_spin_orbit_eV": 2.87, "sizes_of_the_largest_moments_within_atomic_spheres_μB": {"Cu": 0.77}}, "ground_state": {"method": "r²SCAN", "program": "dft", "energy_above_hull_meV_per_atom": 50, "band_gap_eV": 0.44, "band_gap_with_spin_orbit_eV": 0.43, "magnetic_order": "antiferromagnetic"}, "notes_on_the_results": {"notes": ["Spin–orbit coupling doesn't change the gap in r²SCAN on this structure, and so is taken not to change HSE06's.", "The remaining notes are on the crystal's structure and ground state.", "In rougher runs, whose k-points may differ, another magnetic order has nearly the lowest one's energy, and a gap in r²SCAN that is about 0.4 eV wider."]}, "run_times": {"this_property": ["HSE06 single point with band energies (40 atoms, 16 k-points, bands at 4 k-points, spin-polarised): 2.5 min on 32 vCPUs (AMD EPYC)."]}}